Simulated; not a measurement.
{"formula": "Cu4GaTe5", "space_group": "R3m", "property": "Bader charges", "method": {"name": "r²SCAN+rVV10, with Bader's analysis of the density", "program": "our DFT code", "known_error": "In our tests on over 100 crystals, our DFT code's and VASP's mean charges of an element differed by 0.01 e in the median, and by about 0.3 e at most, in perchlorates, where our DFT code's match a calculation with all the electrons."}, "notes": ["Sites are numbered by element in the order of the structure's list, and are given only where an element's atoms differ by 0.05 e or more.", "A Bader charge is not an oxidation state: in a salt it's usually smaller, and in an alloy it also counts how the atoms share the space.", "Our own script averages the atoms' charges, and gives any maximum of the density on a bond between two like atoms of a non-metal or metalloid to those atoms.", "Electrons between the atoms, as in an electride, count as an atom's unless the density has a maximum there.", "The values leave out spin–orbit coupling."], "structure": {"cell": {"a": 4.156, "c": 51.036}, "sites": [["Cu", "3a", 0, 0, 0], ["Cu", "3a", 0, 0, 0.1946], ["Cu", "3a", 0, 0, 0.3979], ["Cu", "3a", 0, 0, 0.7965], ["Ga", "3a", 0, 0, 0.5921], ["Te", "3a", 0, 0, 0.145], ["Te", "3a", 0, 0, 0.3485], ["Te", "3a", 0, 0, 0.5419], ["Te", "3a", 0, 0, 0.747], ["Te", "3a", 0, 0, 0.9493]], "relaxed_in": "r²SCAN+rVV10", "starting_structure": "a calculated one from the Alexandria database"}, "values": {"mean_charges_e": {"Cu": 0.2, "Ga": 0.63, "Te": -0.29}, "charges_of_unlike_sites_e": {"Te1": -0.24, "Te2": -0.27, "Te3": -0.29, "Te4": -0.2, "Te5": -0.43}, "mean_basin_volumes_Å3": {"Cu": 16.3, "Ga": 18.7, "Te": 34.1}}, "ground_state": {"method": "r²SCAN+rVV10", "program": "our DFT code", "energy_above_hull_meV_per_atom": 50, "magnetic_order": "none"}, "run_times": {"this_property": ["Our DFT code, r²SCAN+rVV10 single point with Bader charges (10 atoms, 361 k-points): 71 s on 4 vCPUs (Intel Xeon)."]}}